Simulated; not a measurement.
{"formula": "NaGeAsO5", "space_group": "C2/c", "property": "band gap", "method": {"name": "HSE06, without phonons or spin–orbit coupling, but for the values that name the coupling", "program": "dft", "known_error": "In our tests on 31 oxides and halides of Zn, Cd, Ga, In, Ge, Sn or Sb, HSE06's gap was nearly always narrower than the measured one, by 0.55 eV on average."}, "caution": "The crystal's structure or ground state is in some doubt; see the notes after the results.", "values": {"band_gap_eV": 3.85, "gap_type": "direct", "valence_top_at": "Γ", "conduction_bottom_at": "Γ", "least_direct_gap_eV": 3.85, "band_gap_with_spin_orbit_eV": 3.85}, "structure": {"cell": {"a": 6.455, "b": 8.625, "c": 6.822, "beta": 114.02}, "sites": [["Na", "4e", 0, 0.3329, 0.25], ["Ge", "4e", 0, 0.6902, 0.25], ["As", "4a", 0, 0, 0], ["O", "4e", 0, 0.0707, 0.25], ["O", "8f", 0.1083, 0.1935, 0.6033], ["O", "8f", 0.2026, 0.436, 0.9278]], "relaxed_in": "r²SCAN", "starting_structure": "a calculated one from the Open Quantum Materials Database"}, "ground_state": {"method": "r²SCAN", "program": "dft", "energy_above_hull_meV_per_atom": 58, "band_gap_eV": 2.66, "magnetic_order": "none"}, "notes_on_the_results": {"notes": ["Spin–orbit coupling doesn't change the gap in r²SCAN on this structure, and so is taken not to change HSE06's.", "The remaining notes are on the crystal's structure and ground state.", "The crystal lies 58 meV per atom above another structure of this formula, one from Alexandria in space group C2/c too but with its atoms arranged differently."]}, "run_times": {"this_property": ["HSE06 single point with band energies (16 atoms, 63 k-points, bands at 4 k-points): 24 s on 16 vCPUs (Intel Xeon).", "r²SCAN+SOC single point with band energies (16 atoms, 63 k-points, with a search for the band edges over many further k-points): 26 s on 16 vCPUs (Intel Xeon).", "Together these used 13 vCPU-minutes.", "Of these, the runs added for a study of the band edges with spin–orbit coupling (methods run: r²SCAN+SOC) used 6.9 vCPU-minutes.", "A calculation may also rest on runs that weren't added for it."]}}